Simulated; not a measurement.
{"formula": "VO2", "space_group": "Pca2_1", "property": "electric field gradients and quadrupole couplings", "method": {"name": "r²SCAN+U (U = 1 eV on V)", "program": "dft", "known_error": "In our tests on 74 crystals, none a known magnet or with a U, 83 quadrupole couplings lay typically 10% from the measured ones, but small ones can be far off, and in four salts with nearly degenerate d orbitals Fe's Mössbauer splittings were mostly 1.6 to 3 times too large."}, "notes": ["The gradients are for atoms at rest. Vzz is the tensor's principal value of largest size. A coupling is the size of eQVzz/h, for the isotope's tabulated quadrupole moment Q (Stone, IAEA, INDC(NDS)-0833, 2021). A site's number counts its element's sites in the structure's order.", "The gradients are those of the magnetic state, whose order, uneven filling of the orbitals or slight distortion can give a site a gradient or an asymmetry that the structure's symmetry forbids. Where it makes a site's atoms differ, the largest is given. An NQR line leaves out the hyperfine field of that order, which would split it.", "The remaining notes are on the crystal's structure and ground state.", "r²SCAN+U can choose the wrong magnetic order, or give one to a crystal that really has none.", "A U can give moments to a compound with one d electron that really has none, as it does the metal SrVO₃, and VO₂, whose ions really pair.", "With a U, an order of the d orbitals can distort a crystal far more than it really does."], "caution": "The crystal's structure or ground state is in some doubt; see the notes after the results.", "values": {"sites": {"V": {"Vzz_1e21_V_per_m2": 3.89, "asymmetry": 0.73, "Vzz_axis": "towards a neighbouring O", "isotope": "51V", "quadrupole_coupling_size_MHz": 4.89, "highest_NQR_line_MHz": 0.987}, "O1": {"Vzz_1e21_V_per_m2": -3.18, "asymmetry": 0.56, "isotope": "17O", "quadrupole_coupling_size_MHz": 1.97, "highest_NQR_line_MHz": 0.56}, "O2": {"Vzz_1e21_V_per_m2": -3.52, "asymmetry": 0.63, "isotope": "17O", "quadrupole_coupling_size_MHz": 2.18, "highest_NQR_line_MHz": 0.613}}}, "structure": {"cell": {"a": 5.36, "b": 4.473, "c": 4.896}, "sites": [["V", "4a", 0.0823, 0.249, 0], ["O", "4a", 0.1143, 0.479, 0.3475], ["O", "4a", 0.1305, 0.0269, 0.6713]], "relaxed_in": "r²SCAN+U (U = 1 eV on V)", "starting_structure": "a calculated one from the Open Quantum Materials Database"}, "ground_state": {"method": "r²SCAN+U", "program": "dft", "energy_above_hull_meV_per_atom": 0, "magnetic_order": "ferromagnetic"}, "notes_on_the_results": {"notes": ["By Löwdin's projections, V's d orbitals hold 3.15 electrons, and dxy + dx²−y² − (dxz + dyz)/2 − dz² is +0.45, with z along the axis of Vzz. These counts move charge from anions to cations, so they compare only between sites with like neighbours, and to about 0.03 electron. A positive imbalance makes Vzz more positive, but uneven p orbitals, which aren't counted, often outweigh it.", "The remaining notes are on the crystal's structure and ground state.", "The crystal's relaxation began in space group Pbcn with 12 atoms in the primitive cell, and didn't keep that symmetry.", "The electrons with a U may settle in several states, and this is the lowest that a search found in this cell."]}, "run_times": {"this_property": ["r²SCAN+U single point with electric field gradients (12 atoms, 300 k-points, spin-polarised): 49 s on 4 vCPUs (AMD EPYC).", "r²SCAN+U single point (12 atoms, 300 k-points, spin-polarised): 63 s on 4 vCPUs (AMD EPYC).", "Together these used 7.5 vCPU-minutes."]}}